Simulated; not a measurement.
{"formula": "BaAm(PO4)2", "space_group": "C2/c", "property": "refractive index and optical absorption", "method": {"name": "r²SCAN by independent particles, moved to HSE06's gap, without excitons, local fields, phonons or spin–orbit coupling", "program": "dft", "known_error": "We have no test on magnets, and in our tests on 54 other crystals with direct gaps over 1.2 eV, it missed the refractive index measured below the gap by 3% on average."}, "notes": ["Spin–orbit coupling, which is left out, splits a partly filled f shell, and may change the gap and this spectrum markedly.", "The onsets share the error of HSE06's gap. We have no test on such magnets, and in our tests on four magnetic dioxides of actinides HSE06 missed the measured gap by 0.3 eV on average.", "Coordinates of k are in the reciprocal axes of the conventional cell.", "The remaining notes are on the crystal's structure and ground state.", "Nearly all the compounds of Am from which the hull is built are copies of like elements' compounds, so a missing competing phase is likelier than usual.", "A partly filled 5f shell has several states in r²SCAN, and a calculation can end in one that is up to 0.1 eV per atom above the lowest, with another gap and another ranking of the magnetic orders. In our tests against measurement, r²SCAN bound trivalent americium too weakly, by about 0.8 eV for each Am atom, and tetravalent by 0.4. So it can make americium divalent where it really isn't.", "r²SCAN puts the filled 5f levels of americium too high and the empty ones too low, so the real gap may be much wider than r²SCAN's, as it was by 1.5 to 2 eV in our tests of three dioxides.", "r²SCAN can choose the wrong magnetic order, or give one to a crystal that really has none."], "caution": "Some of these results are doubtful; see the notes after them.", "values": {"refractive_index_at_long_wavelengths": 1.96, "electronic_permittivity": 3.83, "refractive_index_at_589_nm": 2.26, "refractive_index_at_589_nm_by_polarisation": {"nearly perpendicular to the bc plane": 2.02, "along b": 2.33, "at 6° from c": 2.42}, "birefringence_at_long_wavelengths": 0.135, "birefringence_at_589_nm": 0.397, "abbe_number": null, "onset_of_direct_absorption_at_1_per_μm_eV": 2.11, "onset_above_band_gap_eV": 0.05, "onset_of_direct_absorption_at_10_per_μm_eV": 2.77, "direct_absorption_at_589_nm_per_μm": 0.75, "efficiency_of_an_ideal_solar_cell_0.5_μm_thick_by_direct_absorption_percent": 19.6}, "structure": {"cell": {"a": 12.8, "b": 5.332, "c": 9.313, "beta": 102.58}, "sites": [["Ba", "4c", 0.25, 0.25, 0], ["Am", "4e", 0, 0.1915, 0.25], ["P", "8f", 0.0892, 0.259, 0.6116], ["O", "8f", 0.0295, 0.1932, 0.9116], ["O", "8f", 0.1157, 0.4866, 0.1879], ["O", "8f", 0.1253, 0.2722, 0.4634], ["O", "8f", 0.1483, 0.0416, 0.7064]], "relaxed_in": "r²SCAN", "starting_structure": "a guess, made by putting other elements into another crystal's structure, with its cell estimated from like compounds, by learned potentials and a fit to DFT's volumes"}, "ground_state": {"method": "r²SCAN", "program": "dft", "energy_above_hull_meV_per_atom": 0, "magnetic_order": "ferromagnetic", "kind_of_order_is_decided_in_this_method": false}, "notes_on_the_results": {"notes": ["Every transition is moved up by 1.47 eV, which makes the least direct gap 2.10 eV, as in HSE06. The band gap in HSE06 is 2.06 eV, and without phonons nothing is absorbed between the two.", "The transition across r²SCAN's least direct gap, at the zone-boundary point k = (1, 0, 0), is forbidden or nearly so: its Kane energy 2|p|²/m is under 0.01 eV. No transition at that point up to 3.0 eV higher has a mean Kane energy of 1 eV.", "Some polarisation reaches 1 per μm at 2.10 eV, and at 2.23 eV all of them do, a spread of 0.13 eV. The first polarisation lies along b and the last along a, 90° apart.", "Up to 9 eV, the mean ε₂, smoothed by 0.1 eV, has peaks of 2.6 at 2.9 eV, 1.4 at 5.8 eV and 0.82 at 7.9 eV.", "Light of 589 nm lies above the direct gap, so the index there is the real part of a complex one, which we haven't tested and which can change fast with the wavelength. The mean index rises by 0.0172 from 656 to 486 nm, for an Abbe number of 73.6, which doesn't count, since the crystal absorbs at or near those wavelengths.", "Sunlight (AM1.5G) offers 13.2 mA/cm² above the band gap of 2.06 eV, of which a film 500 nm thick on a mirror, with no reflection at its front, absorbs 12.1. With only the radiative loss of a perfect absorber with that gap, a film's efficiency would be 19.6%. That is as uncertain as the absorption near the edge.", "The shift exceeds the gap that it corrects, so the strength of the absorption near the edge is uncertain. Where that absorption is strong, the index is uncertain too, even at long wavelengths. In a magnet one shift for all transitions is crude, and those within an ion's own shell, which colour many such crystals, are missing. Local fields, which are strong in a molecule or a molecular ion, would lower the index most along its bonds, and can halve the birefringence. With Am, spin–orbit coupling could lower the edge by anything from almost nothing to about 1.2 eV, and no value from this spectrum is corrected for that. If p, d or f levels of Am form a band edge, spin–orbit coupling mixes them, which can brighten a weak or forbidden transition, though not one that parity forbids, and can shrink the spread between polarisations. r²SCAN misplaces the f levels of Am, so the transitions from or to them are unreliable.", "The remaining notes are on the crystal's structure and ground state.", "The ground state's moments on americium are the spins alone, without the orbital moments that spin–orbit coupling brings. The real moments on americium, and their order, may be quite different, or they may vanish.", "The magnetic order is undecided, since the lowest states are too close to rank with confidence."]}, "run_times": {"this_property": ["HSE06 single point with band energies, 2 runs (24 atoms, 30 k-points, bands at 8 k-points, spin-polarised): 11 to 12 min each on 16 vCPUs (Intel Xeon).", "PBEsol+U single point, 2 runs (24 atoms, 9 k-points, spin-polarised): 13 to 18 s each on 4 vCPUs (Intel Xeon).", "PBEsol+U search for the lowest filling of the orbitals (24 atoms, 9 k-points, spin-polarised, light settings): 74 s on 4 vCPUs (Intel Xeon).", "r²SCAN single point with independent-particle optics, 2 runs (24 atoms, 120 k-points, spin-polarised): 96 s (1 k-point for the optics, 65 empty bands) and 20 min (103 empty bands, k·p interpolation between the k-points) on 16 vCPUs (Intel Xeon).", "Together these used 12 vCPU-hours."]}}